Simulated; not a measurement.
{"formula": "CaAgAlF6", "space_group": "P-31c", "property": "refractive index and optical absorption", "method": {"name": "r²SCAN by independent particles, moved to HSE06's gap, without excitons, local fields, phonons or spin–orbit coupling", "program": "dft", "known_error": "In our tests on 54 crystals with direct gaps over 1.2 eV, it missed the refractive index measured below the gap by 3% on average, while Abbe numbers were about a quarter too high, and absorption near the edge was often only half the measured."}, "notes": ["The onsets rest on HSE06's gap, which is too narrow in such halides, and leave out excitons, which lower a real edge and so take back part of that error. In our tests on five, that gap lay from 1.5 eV under the measured edge of absorption to 0.3 above it.", "The remaining notes are on the crystal's structure and ground state.", "r²SCAN puts Cu's and Ag's filled d levels too high, so such a compound's gap is typically 1 to 2 eV too narrow, and can close."], "caution": "Some of these results are doubtful; see the notes after them.", "structure": {"cell": {"a": 5.544, "c": 9.011}, "sites": [["Ag", "2c", "1/3", "2/3", 0.25], ["Ca", "2b", 0, 0, 0], ["Al", "2d", "2/3", "1/3", 0.25], ["F", "12i", 0.0812, 0.3861, 0.6327]], "relaxed_in": "r²SCAN", "starting_structure": "a calculated one from the Open Quantum Materials Database"}, "values": {"refractive_index_at_long_wavelengths": 1.47, "electronic_permittivity": 2.16, "refractive_index_at_589_nm": 1.48, "refractive_index_at_589_nm_by_polarisation": {"across c": 1.48, "along c": 1.47}, "birefringence_at_long_wavelengths": 0.017, "birefringence_at_589_nm": 0.018, "abbe_number": 88, "onset_of_direct_absorption_at_1_per_μm_eV": 6.29, "onset_above_band_gap_eV": 1.1, "onset_of_direct_absorption_at_10_per_μm_eV": 8.72, "direct_absorption_at_589_nm_per_μm": 0, "efficiency_of_an_ideal_solar_cell_0.5_μm_thick_by_direct_absorption_percent": 0.0}, "ground_state": {"method": "r²SCAN", "program": "dft", "energy_above_hull_meV_per_atom": 48, "magnetic_order": "none"}, "notes_on_the_results": {"notes": ["Every transition is moved up by 1.56 eV, which makes the least direct gap 5.19 eV, as in HSE06. That is also its band gap.", "The transition across r²SCAN's least direct gap, at Γ, is forbidden or nearly so: its Kane energy 2|p|²/m is under 0.01 eV. No transition at that point up to 3.0 eV higher has a mean Kane energy of 1 eV.", "Direct absorption that is under 1 per μm, but can still matter in a thick piece, begins at the least direct gap of 5.19 eV.", "Some polarisation reaches 1 per μm at 6.10 eV, and at 6.92 eV all of them do, a spread of 0.82 eV. By axis, it is first reached at 6.10 eV across c and 6.92 eV along c.", "Up to 12 eV, the mean ε₂, smoothed by 0.1 eV, has peaks of 1.8 at 9.6 eV and 1.5 at 10.4 eV.", "Spin–orbit coupling, which is left out, narrows the band gap by 0.09 eV, and may move the onsets by as much."]}, "run_times": {"this_property": ["HSE06 single point (18 atoms, 32 k-points): 12 s on 16 vCPUs (AMD EPYC).", "r²SCAN single point with independent-particle optics (18 atoms, 75 k-points, 137 bands, k·p interpolation between the k-points): 65 s on 4 vCPUs (AMD EPYC).", "r²SCAN single point with independent-particle optics (18 atoms, 75 k-points, 1 k-point for the optics, 41 empty bands): 17 s on 4 vCPUs (AMD EPYC).", "Together these used 8.7 vCPU-minutes."]}}